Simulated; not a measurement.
{"formula": "Mg2Pd5GeSi2", "space_group": "P4/mbm", "property": "plasma frequency and Fermi velocity", "method": {"name": "r²SCAN", "program": "The DFT code and BoltzTraP2 26.3.1", "known_error": "In our tests on 28 metals, its plasma frequencies missed the measured ones by 13% in the median and were mostly too high, most of all in the magnets Fe and FeSn, at 1.7 and 2.6 times the measured."}, "notes": ["BoltzTraP2 interpolated the bands from 1179 irreducible k-points. The sums over the Fermi surface are at 300 K, without spin–orbit coupling. The plasma frequency is Drude's, unscreened. All electrons are taken to have one mean free path λ, which isn't calculated. Correlations that make electrons heavier are left out."], "values": {"plasma_frequency_eV": 3.86, "rms_fermi_velocity_1e5_m_per_s": 4.94, "resistivity_times_mean_free_path_1e-16_ohm_m2": 17.8, "lowest_plasma_frequency_eV": 3.64, "highest_plasma_frequency_eV": 4.26, "resistivity_times_mean_free_path_along_best_axis_1e-16_ohm_m2": 16.3, "resistivity_times_mean_free_path_along_worst_axis_1e-16_ohm_m2": 18.7}, "structure": {"cell": {"a": 9.632, "c": 3.38}, "sites": [["Mg", "4g", 0.1701, 0.6701, 0], ["Pd", "2c", 0, 0.5, 0.5], ["Pd", "8j", 0.0745, 0.2021, 0.5], ["Ge", "2a", 0, 0, 0], ["Si", "4g", 0.3708, 0.8708, 0]], "relaxed_in": "r²SCAN", "starting_structure": "a calculated one from the Alexandria database"}, "ground_state": {"method": "r²SCAN", "program": "dft", "energy_above_hull_meV_per_atom": 98, "magnetic_order": "none"}, "notes_on_the_results": {"notes": ["The plasma frequency is 3.64 eV in the ab plane and 4.26 along c, with a root mean square of 3.86. On their own k-mesh, these sums have 0.37 states per eV and atom at the Fermi level.", "The resistivity times λ is 18.7 × 10⁻¹⁶ Ω m² in the ab plane and 16.3 along c, with a harmonic mean of 17.8."]}, "run_times": {"this_property": ["r²SCAN single point with band energies, 10 runs (20 atoms, 144 k-points): from 6 s (bands at 36 k-points) to 73 s (bands at 468 k-points) on 16 vCPUs, summing to 6.3 min.", "BoltzTraP2, band interpolation and Boltzmann transport, 5 runs (20 atoms, 8 bands): from 3 s (36 irreducible k-points) to 10 s (1,179 irreducible k-points) on 4 vCPUs, summing to 24 s.", "Together these used 1.7 vCPU-hours."]}}